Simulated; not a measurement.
{"formula": "PdPtSn2", "space_group": "P2_1/m", "property": "Mössbauer parameters", "of": {"nucleus": "119Sn"}, "method": {"name": "r²SCAN", "program": "dft", "known_error": "In our tests its isomer shifts missed 27 measured ones by 0.12 mm/s on average, and its splittings were typically a quarter off, and too large for tin(II)."}, "notes": ["The parameters are for atoms at rest. Velocities are for the γ ray of 23.87 keV. The splitting has the sign of eQVzz, for the excited level's tabulated quadrupole moment Q of −132 mb (Stone, IAEA, INDC(NDS)-0833, 2021). A site's number counts its element's sites in the structure's order.", "The isomer shift is against CaSnO₃ or SnO₂, from the density at the nucleus by a straight line that is fitted to the measured shifts of 27 sites. How well it ranks similar crystals hasn't been tested.", "Spin–orbit coupling is left out, which can move the gradients at and beside Pt and Sn. In our tests it moved some heavy elements' by next to nothing, and Bi's in Bi₂Se₃ by over half.", "Where the asymmetry is near 1, the signs and Vzz's axis say little."], "values": {"sites": {"Sn1": {"isomer_shift_mm_per_s": 1.95, "quadrupole_splitting_mm_per_s": -0.31, "Vzz_1e21_V_per_m2": 3.76, "asymmetry": 0.1, "Vzz_axis": "at 46° to its shortest bond (to Pt)"}, "Sn2": {"isomer_shift_mm_per_s": 2.08, "quadrupole_splitting_mm_per_s": -0.42, "Vzz_1e21_V_per_m2": 4.48, "asymmetry": 0.92, "Vzz_axis": "at 46° to its shortest bond (to Pd)"}}, "mean_isomer_shift_mm_per_s": 2.01}, "structure": {"cell": {"a": 5.896, "b": 3.956, "c": 7.368, "beta": 115.37}, "sites": [["Pd", "2e", 0.1824, 0.25, 0.0225], ["Pt", "2e", 0.1856, 0.25, 0.5156], ["Sn", "2e", 0.6988, 0.25, 0.6858], ["Sn", "2e", 0.7023, 0.25, 0.1876]], "relaxed_in": "r²SCAN", "starting_structure": "a calculated one from the Alexandria database"}, "ground_state": {"method": "r²SCAN", "program": "dft", "energy_above_hull_meV_per_atom": 116, "magnetic_order": "none"}, "notes_on_the_results": {"notes": ["By Löwdin's projections, Sn1's valence shell holds 1.49 s and 2.50 p electrons, of which the p orbital along the axis of Vzz holds 0.81 electrons, and the two across it 0.85 each on average; Sn2's valence shell holds 1.53 s and 2.49 p electrons, of which the p orbital along the axis of Vzz holds 0.80 electrons, and the two across it 0.85 each on average. These counts move charge from anions to cations, so they compare only between sites with like neighbours, and to about 0.03 electron. In our tests an imbalance of under 0.2 electron followed the gradient poorly. In a few test crystals an s electron was worth about +3.6 mm/s of shift, and a p electron −0.4."]}, "run_times": {"this_property": ["r²SCAN single point with electric field gradients, 2 runs (8 atoms): 19 s (1,188 k-points) and 32 s (2,640 k-points) on 16 vCPUs (AMD EPYC).", "r²SCAN single point (8 atoms, 560 k-points): 16 s on 16 vCPUs (AMD EPYC).", "Together these used 18 vCPU-minutes."]}}